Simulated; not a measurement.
{"formula": "BaCu2SnGe", "space_group": "P4/nmm", "property": "plasma frequency and Fermi velocity", "method": {"name": "r²SCAN", "program": "The DFT code and BoltzTraP2 26.3.1", "known_error": "In our tests on 28 metals, its plasma frequencies missed the measured ones by 13% in the median and were mostly too high, most of all in the magnets Fe and FeSn, at 1.7 and 2.6 times the measured."}, "notes": ["BoltzTraP2 interpolated the bands from 4158 irreducible k-points. The sums over the Fermi surface are at 300 K, without spin–orbit coupling. The plasma frequency is Drude's, unscreened. All electrons are taken to have one mean free path λ, which isn't calculated. Correlations that make electrons heavier are left out."], "values": {"plasma_frequency_eV": 5.09, "rms_fermi_velocity_1e5_m_per_s": 6.79, "resistivity_times_mean_free_path_1e-16_ohm_m2": 13.4, "lowest_plasma_frequency_eV": 4.01, "highest_plasma_frequency_eV": 5.55, "resistivity_times_mean_free_path_along_best_axis_1e-16_ohm_m2": 11.4, "resistivity_times_mean_free_path_along_worst_axis_1e-16_ohm_m2": 20.6}, "structure": {"origin_choice": 2, "cell": {"a": 4.491, "c": 10.686}, "sites": [["Ba", "2c", 0.25, 0.25, 0.2317], ["Cu", "2a", 0.75, 0.25, 0], ["Cu", "2c", 0.25, 0.25, 0.6468], ["Sn", "2b", 0.75, 0.25, 0.5], ["Ge", "2c", 0.25, 0.25, 0.8873]], "relaxed_in": "r²SCAN", "starting_structure": "a calculated one from the Open Quantum Materials Database"}, "ground_state": {"method": "r²SCAN", "program": "dft", "energy_above_hull_meV_per_atom": 71, "magnetic_order": "none"}, "notes_on_the_results": {"notes": ["The plasma frequency is 5.55 eV in the ab plane and 4.01 along c, with a root mean square of 5.09. On their own k-mesh, these sums have 0.46 states per eV and atom at the Fermi level.", "The resistivity times λ is 11.4 × 10⁻¹⁶ Ω m² in the ab plane and 20.6 along c, with a harmonic mean of 13.4."]}, "run_times": {"this_property": ["r²SCAN single point with band energies (10 atoms, 196 k-points, bands at 50 k-points): 20 s on 4 vCPUs (AMD EPYC).", "r²SCAN single point with band energies, 14 runs (10 atoms, 196 k-points): from 15 s (bands at 252 k-points) to 41 s (bands at 1,039 k-points) on 16 vCPUs, summing to 6.2 min.", "BoltzTraP2, band interpolation and Boltzmann transport, 5 runs (10 atoms): from 5 s (5 bands, 105 irreducible k-points) to 19 s (6 bands, 1,560 irreducible k-points) on 4 vCPUs (AMD EPYC), summing to 47 s.", "BoltzTraP2, band interpolation and Boltzmann transport (10 atoms, 6 bands, 4,158 irreducible k-points): 2.9 min on 32 vCPUs (AMD EPYC).", "Together these used 3.3 vCPU-hours."]}}